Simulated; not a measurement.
{"reaction": "CoCp(chd) → Co(chd) + Cp", "what": "Loss of Cp from (1,3-cyclohexadiene)(cyclopentadienyl)cobalt as a radical, in the gas", "ligands": {"Cp": "cyclopentadienyl", "chd": "1,3-cyclohexadiene"}, "about": "Each species is calculated as one uncharged molecule in vacuum, in its lowest form found, whatever its form in a real solid, liquid or vapour. Molecules are chosen to fill series, and some have never been made.", "series": ["Loss of Cp from MCp(chd) as a radical, in the gas", "Loss of X from Co(chd)X as a radical, in the gas", "Loss of Cp from CoCpZ (Z neutral) as a radical, in the gas"], "method": {"program": "The DFT code, in Gaussian basis sets, with all electrons and scalar relativity (X2C).", "structures": "Shapes, conformers and spins were searched with the learned potential OrbMol-v2. The lowest few of each spin were then relaxed in PBE0-D3(BJ), which also gave the harmonic vibrations. That used x2c-TZVPPall on C and H, and the energies' basis on other atoms.", "energies": "Single points on those structures, each with a search for lower electronic states, in x2c-TZVPPall (quadruple zeta from K on) with added diffuse functions, and with no counterpoise correction. Open shells are unrestricted, and so is a singlet where that lowers it. Each species has the spin that is lowest in ωB97M-V, which is the main method. ωB97M(2) is a double hybrid. Its second-order term can fail badly for a partly filled d shell, above all in the first row.", "CCSD(T)": "On restricted Hartree–Fock orbitals, in x2c-TZVPPall, plus MP2's change on going to x2c-QZVPPall with added diffuse functions. Hf to Hg instead have cc-pwCVTZ-PP and cc-pwCVQZ-PP, with core potentials. The valence is correlated, with any shells just under it, and the rest is frozen. It isn't extrapolated to a complete basis.", "thermal_terms": "An ideal gas at 1 bar, of rigid rotors with PBE0-D3(BJ)'s unscaled harmonic vibrations. The entropy of modes under about 100 cm⁻¹ is damped by Grimme's formula. Only one conformer counts, so entropies and free energies of floppy molecules are rough. All the methods share these terms, and the spin–orbit shift.", "charges_and_bond_orders": "Intrinsic charges and spin populations come from the DFT code's own form of intrinsic atomic orbitals, and bond orders are Wiberg–Mayer indices in similar orbitals.", "spin_orbit_coupling": "Only degenerate radicals' first-order lowering is counted, from their PBE0 orbitals, or for a free atom from the DFT code's built-in PBE atom."}, "check_against_measurements": "This reaction counts as unchecked, as the check had too few cases like it. On 30 measured transition metals' bond enthalpies (nearly all to F, Cl or methyl, and none of them to Zr or Hf), ωB97M-V is off by a mean of 18 kJ/mol (4.8%), and passes the marks that were set beforehand.", "check_of_the_search": "Of 139 random reactions that were searched again, with 2.5 times the effort and other random starts, 0 of 263 species and 2 of 32 saddles came out over 4 kJ/mol lower. The largest fall in a barrier was 41 kJ/mol (13%). The reaction enthalpies moved by a mean of 0.1 kJ/mol (0.04%). That leaves out 1 whose repeat hadn't ended.", "doubts": ["Some of these results are doubtful; see the notes after them."], "products_less_reactants": {"enthalpy_at_298_K_kJ_per_mol": {"ωB97M-V": 412.9, "PBE0-D3(BJ)": 393.5, "r²SCAN-D4": 441.9, "ωB97M(2)": 627.9, "CCSD(T)": 501.2}, "agreement": "The 5 values agree on its sign. They span 234 kJ/mol, or 57% of ωB97M-V's.", "its_parts_kJ_per_mol": {"ωB97M-V electronic energy": 430.6, "spin–orbit shift": 0.0, "PBE0-D3(BJ) zero-point energy": -23.5, "heating to 298 K": 5.8}, "PBE0-D3(BJ)_entropy_at_298_K_J_per_mol_K": 219, "ωB97M-V_Gibbs_energy_at_1_bar_kJ_per_mol": {"298 K": 348, "500 K": 303, "700 K": 259}, "D3(BJ)_dispersion's_part_of_PBE0's_value_kJ_per_mol": 19.3}, "the_broken_bond_in_PBE0-D3(BJ)": {"ligand": "Cp", "binds": "by 5 of its 5 possible donor atoms", "distances_Å": {"Co–C": [2.034, 2.034, 2.054, 2.058, 2.098]}, "sum_of_those_bonds'_orders": 1.2, "ligand's_intrinsic_charge_e": -0.44, "ligand's_Bader_charge_e": -0.32, "electronic_energy_to_part_the_unrelaxed_fragments_kJ_per_mol": 468, "their_relaxation_afterwards_kJ_per_mol": {"the rest": -42, "the ligand": -14}}, "ceilings_on_the_rate": {"method": "A rough ceiling, as no path was searched: the equilibrium constant, times the rate at which the two products would rejoin if every collision of hard spheres 5 Å across did so, and at most kT/h. A barrier to rejoining, a change of spin or the need to line up makes the real rate lower, perhaps by powers of ten. It's the forward rate alone, in the high-pressure limit, so a small molecule at a reactor's pressure can be far slower, and a surface far faster. The rates aren't checked against measurements, and an error of 10 kJ/mol changes one 8-fold at 300 °C. The methods share their entropies, whose error can be tenfold too, and isn't in the spread.", "200 °C": {"log10_of_the_rate_per_s": {"PBE0-D3(BJ)": -22.2, "r²SCAN-D4": -27.5, "ωB97M(2)": -48.1, "CCSD(T)": -34.1}, "spread_across_methods_in_powers_of_ten": 25.9, "in_ωB97M-V": {"set_by": "the products' parting", "ΔH_kJ_per_mol": 413, "log10_of_the_prefactor_of_exp(−ΔH/RT)_per_s": 21.3}}, "300 °C": {"log10_of_the_rate_per_s": {"PBE0-D3(BJ)": -14.6, "r²SCAN-D4": -19.1, "ωB97M(2)": -36.0, "CCSD(T)": -24.5}, "spread_across_methods_in_powers_of_ten": 21.4, "in_ωB97M-V": {"set_by": "the products' parting", "ΔH_kJ_per_mol": 413, "log10_of_the_prefactor_of_exp(−ΔH/RT)_per_s": 21.2}}, "400 °C": {"log10_of_the_rate_per_s": {"PBE0-D3(BJ)": -9.3, "r²SCAN-D4": -13.1, "ωB97M(2)": -27.5, "CCSD(T)": -17.7}, "spread_across_methods_in_powers_of_ten": 18.2, "in_ωB97M-V": {"set_by": "the products' parting", "ΔH_kJ_per_mol": 412, "log10_of_the_prefactor_of_exp(−ΔH/RT)_per_s": 21.1}}}, "species": [{"species": "CoCp(chd)", "name": "(1,3-cyclohexadiene)(cyclopentadienyl)cobalt", "formula": "C11H13Co", "spin": "singlet", "spins_tried": ["singlet", "triplet"], "starts_relaxed": {"by the learned potential": 98, "by DFT, until clearly higher": 2}, "in_PBE0-D3(BJ)": {"bonds_to_the_centre": [{"ligand": "Cp", "count": 1, "binds": "by 5 of its 5 possible donor atoms", "distances_Å": {"Co–C": [2.034, 2.034, 2.054, 2.058, 2.098]}, "sum_of_those_bonds'_orders": 1.2, "ligand's_intrinsic_charge_e": -0.44}, {"ligand": "chd", "count": 1, "binds": "by 4 of its 4 possible donor atoms", "distances_Å": {"Co–C": [1.953, 1.953, 2.0, 2.0]}, "sum_of_those_bonds'_orders": 1.81, "ligand's_intrinsic_charge_e": -0.42}], "angles_degrees": {"Cp–Co–chd": [176]}, "centre's_charge_e": {"intrinsic": 0.85, "Bader": 0.66}, "dipole_moment_D": 0.43, "highest_filled_level_eV": -5.69, "orbital_gap_eV": 5.39, "zero_point_energy_kJ_per_mol": 552.2, "entropy_at_298_K_J_per_mol_K": 416, "strongest_harmonic_infrared_bands_[cm⁻¹,km/mol]": [[825, 35], [3009, 28], [3024, 120], [3086, 36], [3147, 40]], "atoms_Å": "Co 0.000 0.000 0.000; C -1.194 -1.406 0.914; C -1.645 -1.124 -0.411; C -0.598 -1.443 -1.303; C 0.502 -1.921 -0.528; C 0.119 -1.922 0.833; H -1.758 -1.243 1.819; H -2.607 -0.716 -0.678; H -0.615 -1.326 -2.375; H 1.463 -2.219 -0.917; H 0.741 -2.208 1.667; C -0.815 2.645 -0.814; C 0.360 2.284 -1.726; C 1.178 1.182 -1.102; C 1.513 1.203 0.278; C 0.425 1.540 1.124; C -0.786 1.788 0.427; H -0.788 3.706 -0.537; H -1.764 2.490 -1.332; H 0.000 1.953 -2.702; H 0.994 3.159 -1.916; H 1.895 0.703 -1.763; H 2.450 0.834 0.675; H 0.489 1.439 2.201; H -1.691 1.809 1.028"}}, {"species": "Co(chd)", "name": "(1,3-cyclohexadiene)cobalt", "formula": "C6H8Co", "spin": "quartet", "⟨S²⟩_in_ωB97M-V": 3.784, "spins_tried": ["doublet", "quartet"], "electronic_energies_of_other_low_spins_over_this_one_kJ_per_mol": {"broken-symmetry doublet (a mixture of spins, with ⟨S²⟩ = 1.09 in ωB97M-V)": {"ωB97M-V": 18.1, "PBE0-D3(BJ)": 38.6, "r²SCAN-D4": 34.8, "ωB97M(2)": -16.6}}, "starts_relaxed": {"by the learned potential": 82, "by DFT, until clearly higher": 4}, "in_PBE0-D3(BJ)": {"bonds_to_the_centre": [{"ligand": "chd", "count": 1, "binds": "by 4 of its 4 possible donor atoms", "distances_Å": {"Co–C": [2.07, 2.071, 2.126, 2.126]}, "sum_of_those_bonds'_orders": 1.49, "ligand's_intrinsic_charge_e": -0.64}], "centre's_charge_e": {"intrinsic": 0.65, "Bader": 0.47}, "centre's_intrinsic_spin_population": 2.79, "dipole_moment_D": 0.71, "highest_filled_level_eV": -4.52, "orbital_gap_eV": 2.89, "zero_point_energy_kJ_per_mol": 323.4, "entropy_at_298_K_J_per_mol_K": 350, "strongest_harmonic_infrared_bands_[cm⁻¹,km/mol]": [[577, 46], [1202, 77], [1278, 56], [1469, 54], [3024, 119]], "atoms_Å": "Co 0.000 0.000 0.000; C -2.207 0.775 -1.389; C -2.715 0.146 -0.066; C -1.789 -0.925 0.479; C -1.110 -1.760 -0.434; C -0.647 -1.187 -1.641; C -0.890 0.185 -1.860; H -2.110 1.857 -1.285; H -2.954 0.610 -2.174; H -3.697 -0.310 -0.242; H -2.870 0.918 0.690; H -2.042 -1.329 1.452; H -0.758 -2.740 -0.132; H 0.059 -1.729 -2.260; H -0.436 0.656 -2.724"}}, {"species": "Cp", "name": "cyclopentadienyl radical", "formula": "C5H5", "smiles": "[CH]1C=CC=C1", "spin": "doublet", "⟨S²⟩_in_ωB97M-V": 0.767}], "notes_on_the_results": {"doubts": ["ωB97M-V's reaction energy is 88 kJ/mol below CCSD(T)'s 519 (both electronic), so the main value is unsure.", "The reaction energy by ωB97M(2) lies 186 kJ/mol outside the range of ωB97M-V, PBE0-D3(BJ) and r²SCAN-D4. Either side may be wrong, as where one determinant describes a species badly.", "The methods disagree on the spin of Co(chd): the broken-symmetry doublet (a mixture of spins, with ⟨S²⟩ = 1.09 in ωB97M-V) is lower in ωB97M(2). Every value is for the quartet.", "CCSD(T) is unsure for CoCp(chd), whose T1 diagnostic is 0.042.", "CCSD(T) is unsure for Co(chd), whose T1 diagnostic is 0.069."]}, "run_times": ["search over shapes, conformers and spins, with the learned potential OrbMol-v2, 3 runs (10 to 25 atoms): 20 to 237 s each on 4 vCPUs (AMD EPYC).", "PBE0-D3(BJ) relaxations and vibrations, in the DFT code (25 atoms): 305 s on 16 vCPUs (AMD EPYC).", "single points in four functionals, with PBE0's charges and bond orders, in the DFT code (25 atoms): 470 s on 16 vCPUs (AMD EPYC).", "PBE0-D3(BJ) relaxations and vibrations, in the DFT code (15 atoms): 909 s on 8 vCPUs (AMD EPYC).", "single points in four functionals, with PBE0's charges and bond orders, in the DFT code, 2 runs (15 atoms): 340 to 483 s each on 8 vCPUs (AMD EPYC).", "PBE0-D3(BJ) relaxations and vibrations, in the DFT code (10 atoms): 28 s on 4 vCPUs (AMD EPYC).", "single points in four functionals, with PBE0's charges and bond orders, in the DFT code (10 atoms): 54 s on 4 vCPUs (AMD EPYC).", "CCSD(T) in a triple-zeta basis, and MP2 in a quadruple-zeta one, in the DFT code (25 atoms): 48 s on one H200.", "CCSD(T) in a triple-zeta basis, and MP2 in a quadruple-zeta one, in the DFT code, in which at least one calculation stopped for want of memory (15 atoms): 1,310 s on 16 vCPUs (AMD EPYC).", "CCSD(T) in a triple-zeta basis, and MP2 in a quadruple-zeta one, in the DFT code (15 atoms): 2,216 s on 32 vCPUs (AMD EPYC).", "CCSD(T) in a triple-zeta basis, and MP2 in a quadruple-zeta one, in the DFT code (10 atoms): 66 s on 8 vCPUs (AMD EPYC).", "PBE0-D3(BJ) single points of the two unrelaxed fragments, in the DFT code (15 atoms): 29 s on 8 vCPUs (AMD EPYC)."]}